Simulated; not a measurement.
{"formula": "Sr2TcO4", "space_group": "I4/mmm", "property": "band gap", "method": {"name": "HSE06, without phonons or spin–orbit coupling", "program": "dft", "known_error": "In our one test on a magnet of a 4d or 5d metal HSE06's gap was about 2 eV wider than the measured one, and in 44 magnetic insulators of 3d metals it missed by 0.7 eV on average."}, "notes": ["Whether the gap is direct is judged in the zone of the magnetic cell, which is twice as large as the crystal's primitive cell and folds its bands.", "Excitations within a partly filled d shell can absorb light far below this gap.", "The remaining notes are on the crystal's structure and ground state.", "r²SCAN can choose the wrong magnetic order, or give one to a crystal that really has none."], "values": {"band_gap_eV": 2.81, "gap_type": "indirect", "least_direct_gap_eV": 3.26}, "structure": {"cell": {"a": 3.925, "c": 12.677}, "sites": [["Sr", "4e", 0, 0, 0.3538], ["Tc", "2a", 0, 0, 0], ["O", "4c", 0, 0.5, 0], ["O", "4e", 0, 0, 0.1619]], "relaxed_in": "r²SCAN", "starting_structure": "a calculated one from the Materials Project"}, "ground_state": {"method": "r²SCAN", "program": "dft", "energy_above_hull_meV_per_atom": 0, "band_gap_eV": 1.48, "magnetic_order": "antiferromagnetic"}, "run_times": {"this_property": ["HSE06 single point with band energies (14 atoms, 36 k-points, bands at 7 k-points, spin-polarised): 35 s on 16 vCPUs (AMD EPYC)."]}}